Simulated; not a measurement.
{"formula": "La4N2Se3", "space_group": "C2/m", "property": "infrared spectrum", "method": {"name": "r²SCAN+rVV10, from the harmonic vibrations at Γ and the Born charges, with the response to a field in r²SCAN", "program": "dft", "known_error": "In our tests of r²SCAN on 200 measured infrared and Raman lines of 41 crystals, half of the frequencies were within 1.6% and nine in ten within 7%, soft ones worst, but no intensity was compared with a measurement."}, "notes": ["By symmetry, the optical modes are 8Ag + 4Bg, seen in Raman spectra alone; and 4Au + 8Bu, seen in infrared spectra alone.", "Only a few kinds of bond are examined in naming a mode's motion, so it may also stretch others.", "The lines are at their harmonic, transverse frequencies. Stability away from Γ wasn't calculated. Intensities are areas, averaged over directions and for a mole of the formula as it's written. A relative one has the largest as 100, and is null where symmetry forbids the line. Brackets give the direction of the field that is absorbed. Only the main shares of the kinetic energy are given.", "The remaining notes are on the crystal's structure and ground state.", "The gap in r²SCAN+rVV10 is typically 20 to 30% too narrow, by our tests."], "caution": "The crystal's structure or ground state is in some doubt; see the notes after the results.", "values": {"infrared_active_lines": 12, "strongest_line_cm-1": 485, "its_intensity_km_per_mol": 2891, "total_intensity_km_per_mol": 8864, "highest_polar_longitudinal_frequency_cm-1": 587, "lines": [{"frequency_cm-1": 62, "symmetry": "Bu (⊥ b)", "relative_intensity": 7, "raman_active": false, "kinetic_energy": "Se 77%, La 22%"}, {"frequency_cm-1": 68, "symmetry": "Bg", "relative_intensity": null, "raman_active": true, "kinetic_energy": "La 57%, Se 43%"}, {"frequency_cm-1": 71, "symmetry": "Ag", "relative_intensity": null, "raman_active": true, "kinetic_energy": "Se 53%, La 46%"}, {"frequency_cm-1": 72, "symmetry": "Au (∥ b)", "relative_intensity": 4, "raman_active": false, "kinetic_energy": "La 82%, Se 17%"}, {"frequency_cm-1": 94, "symmetry": "Bu (⊥ b)", "relative_intensity": 3, "raman_active": false, "kinetic_energy": "La 60%, Se 38%"}, {"frequency_cm-1": 97, "symmetry": "Ag", "relative_intensity": null, "raman_active": true, "kinetic_energy": "Se 56%, La 44%"}, {"frequency_cm-1": 102, "symmetry": "Bg", "relative_intensity": null, "raman_active": true, "kinetic_energy": "La 94%"}, {"frequency_cm-1": 114, "symmetry": "Bu (⊥ b)", "relative_intensity": 3, "raman_active": false, "kinetic_energy": "Se 72%, La 28%"}, {"frequency_cm-1": 116, "symmetry": "Ag", "relative_intensity": null, "raman_active": true, "kinetic_energy": "La 81%, Se 17%"}, {"frequency_cm-1": 123, "symmetry": "Au (∥ b)", "relative_intensity": 9, "raman_active": false, "kinetic_energy": "Se 75%, La 25%"}, {"frequency_cm-1": 129, "symmetry": "Bg", "relative_intensity": null, "raman_active": true, "kinetic_energy": "Se 51%, La 49%"}, {"frequency_cm-1": 134, "symmetry": "Ag", "relative_intensity": null, "raman_active": true, "kinetic_energy": "La 61%, Se 38%"}, {"frequency_cm-1": 148, "symmetry": "Bu (⊥ b)", "relative_intensity": 12, "raman_active": false, "kinetic_energy": "Se 73%, La 27%"}, {"frequency_cm-1": 161, "symmetry": "Au (∥ b)", "relative_intensity": 9, "raman_active": false, "kinetic_energy": "Se 78%, La 22%"}, {"frequency_cm-1": 166, "symmetry": "Bu (⊥ b)", "relative_intensity": 6, "raman_active": false, "kinetic_energy": "La 51%, Se 48%"}, {"frequency_cm-1": 170, "symmetry": "Ag", "relative_intensity": null, "raman_active": true, "kinetic_energy": "La 76%, Se 24%"}, {"frequency_cm-1": 181, "symmetry": "Bu (⊥ b)", "relative_intensity": 7, "raman_active": false, "kinetic_energy": "La 67%, Se 32%"}, {"frequency_cm-1": 192, "symmetry": "Ag", "relative_intensity": null, "raman_active": true, "kinetic_energy": "La 88%"}, {"frequency_cm-1": 285, "symmetry": "Au (∥ b)", "relative_intensity": 77, "raman_active": false, "kinetic_energy": "N 96%", "motion": "stretches La–N"}, {"frequency_cm-1": 350, "symmetry": "Ag", "relative_intensity": null, "raman_active": true, "kinetic_energy": "N 98%", "motion": "stretches La–N"}, {"frequency_cm-1": 352, "symmetry": "Bg", "relative_intensity": null, "raman_active": true, "kinetic_energy": "N 100%", "motion": "stretches La–N"}, {"frequency_cm-1": 439, "symmetry": "Bu (⊥ b)", "relative_intensity": 68, "raman_active": false, "kinetic_energy": "N 93%", "motion": "stretches La–N"}, {"frequency_cm-1": 485, "symmetry": "Bu (⊥ b)", "relative_intensity": 100, "raman_active": false, "kinetic_energy": "N 95%", "motion": "stretches La–N"}, {"frequency_cm-1": 571, "symmetry": "Ag", "relative_intensity": null, "raman_active": true, "kinetic_energy": "N 96%", "motion": "stretches La–N"}]}, "structure": {"cell": {"a": 13.732, "b": 4.157, "c": 9.704, "beta": 124.32}, "sites": [["La", "4i", 0.1131, 0, 0.3967], ["La", "4i", 0.3086, 0, 0.8698], ["N", "4i", 0.3084, 0, 0.6423], ["Se", "2a", 0, 0, 0], ["Se", "4i", 0.384, 0, 0.2664]], "relaxed_in": "r²SCAN+rVV10", "starting_structure": "a guess, made by putting other elements into another crystal's structure, and relaxing or resizing it with learned potentials"}, "ground_state": {"method": "r²SCAN+rVV10", "program": "dft", "energy_above_hull_meV_per_atom": 20, "magnetic_order": "none"}, "notes_on_the_results": {"notes": ["The Born charges, as means over directions and each element's atoms, are 3.98 for La, −3.95 for N and −2.67 for Se. A line's dipole needn't follow from the mean Born charges, since their principal values run from −4.78 to −3.19 for N and from −3.33 to −1.78 for Se.", "The remaining notes are on the crystal's structure and ground state.", "The crystal lies 20 meV per atom above another structure of this formula, one built by analogy with a form of Ce₄N₂Se₃, in space group Pnma.", "Another structure of this formula, one from the Materials Project in space group C2/c, lies 18 meV per atom below the crystal."]}, "run_times": {"this_property": ["r²SCAN+rVV10 finite-difference Γ-point phonons with their ground state (9 atoms, 81 k-points): 43 s on 16 vCPUs (AMD EPYC).", "r²SCAN DFPT permittivity and Born charges with their ground state (9 atoms, 81 k-points, further k-points of its own for the field's response): 42 s on 16 vCPUs (Intel Xeon).", "Together these used 23 vCPU-minutes."]}}